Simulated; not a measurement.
{"formula": "Y2O3", "space_group": "Pnma", "property": "point defect", "of": {"defect": "Cl on O's site", "site": ["O", "4c", 0.0255, 0.25, 0.3916]}, "method": {"name": "r²SCAN supercell at one k-point, searched from several starting structures in PBEsol, corrected for its size, and set against HSE06's band edges", "program": "VASP 6.6.1, with our DFT code for the band edges and the permittivity, and pydefect 0.10.1 for the correction", "known_error": "Twenty donors' levels were 0.15 eV from measured ones on average, but the seven deeper than 0.1 eV were 0.4 off and the worst 1.4; formation energies were 0.5 eV off for Schottky and Frenkel pairs, nearly all in halides, and a like calculation of neutral oxygen vacancies was 0.8 eV off."}, "notes": ["Charges from +1 to −1 were calculated, in a supercell of 120 atoms whose images lie 11.6 Å apart. There, at one mean-value k-point, away from Γ, VASP relaxed twelve defect structures with PBEsol, and then, with r²SCAN, the best at each charge that the defect held. A relaxation stops, often at its first step in the second functional, once it is predicted to gain under 4 meV more in the first or 8 meV in the second, and that gain is counted. One that runs out of steps may have up to 50 meV left. The size correction (after Kumagai and Oba) uses a static permittivity of 20 to 31 by axis. Of three sites it is on the one that is lowest at a charge of +1, by 0.43 and 0.58 eV in PBEsol. Its other charges were started only there, and on another site its levels may differ.", "The remaining notes are on the crystal's structure and ground state.", "The gap in r²SCAN is typically 20 to 30% too narrow, by our tests."], "caution": "Some of these results are doubtful; see the notes after them.", "structure": {"cell": {"a": 5.975, "b": 3.315, "c": 12.926}, "sites": [["Y", "4c", 0.1822, 0.25, 0.198], ["Y", "4c", 0.2594, 0.25, 0.9492], ["O", "4c", 0.0255, 0.25, 0.3916], ["O", "4c", 0.1287, 0.25, 0.7806], ["O", "4c", 0.3614, 0.25, 0.5631]], "relaxed_in": "r²SCAN", "starting_structure": "a calculated one from the Materials Cloud three-dimensional crystals database, as copied in the data set Massive Atomic Diversity"}, "values": {"host_band_gap_eV": 4.28, "stable_charges": [1, 0], "transition_levels": [{"charges": "+1/0", "above_valence_band_eV": 4.26, "below_conduction_band_eV": 0.02, "kind": "shallow donor"}], "formation_energy_with_fermi_level_at_valence_band_top_eV": {"+1": -1.69, "0": 2.57}, "formation_energy_with_fermi_level_in_mid_gap_eV": 0.45, "growth_for_these_energies": {"favours_the_defect": "most", "chemical_potentials_from_elements_at_0_K_eV": {"Cl": -4.44, "O": -6.28}, "in_equilibrium_with": ["elemental Y", "solid Y₃O₄Cl (structure by analogy)"]}}, "ground_state": {"method": "r²SCAN", "program": "our DFT code", "energy_above_hull_meV_per_atom": 101, "magnetic_order": "none"}, "notes_on_the_results": {"notes": ["Aligned by the mean electrostatic potential, HSE06's valence-band top lies 0.76 eV below r²SCAN's, and its conduction-band bottom 0.21 eV above r²SCAN's, whose gap is 3.30 eV with the supercell's settings. Unless it is said below, a deep level stays put while those edges move, so its depth changes by that edge's shift.", "The level (+1/0) is shallow: no deeper state of its electron was found by a search that began in PBEsol, and a hydrogen-like model with a calculated band mass of 0.68 free-electron masses binds it by roughly 0.016 eV.", "At a charge of +1, it has 5 Y at 2.55 to 2.76 Å and 7 O at 2.88 to 3.11 Å, where O had 5 Y at 2.23 to 2.67 Å and 7 O at 2.90 to 3.01 Å.", "At a charge of −1 the extra electrons spread widely from each of the search's usual starting structures that settled in PBEsol, whose conduction band lies too low. So four distorted starting structures were relaxed again at a k-point where that band lies 0.44 eV higher. None gave a settled structure with those electrons localised in the gap. A DX centre isn't ruled out.", "Cl₂ and O₂ are taken as no richer than at 1000 K and 1 bar, and all else is at 0 K. With the Fermi level less than 1.69 eV above the valence-band top its energy is below zero, so it would form until it had pushed the Fermi level back.", "Only the nearest neighbours are listed, so longer bonds may be left out. HSE06 often makes so wide a gap too narrow, by a few tenths of an eV or, in the widest, by over 2 eV, so levels may lie further from one edge or both than is given, and one just inside the true gap may be missed. The edges' error also passes into the formation energies of charged states, and of those with a shallow or localised carrier.", "The remaining notes are on the crystal's structure and ground state.", "The crystal lies 101 meV per atom above another structure of this formula, a measured one (COD 1513300) in space group Ia-3."]}, "run_times": {"this_property": ["Our DFT code, r²SCAN single point (20 atoms, 36 k-points): 11 s on 4 vCPUs (AMD EPYC).", "Our DFT code, HSE06 single point with band energies (20 atoms, 24 k-points, bands at 2 k-points): 54 s on 16 vCPUs (AMD EPYC).", "Our DFT code, r²SCAN single point with band energies (20 atoms, 135 k-points, bands at 4 k-points): 18 s on 4 vCPUs (AMD EPYC).", "Our DFT code, r²SCAN DFPT Γ-point phonons, permittivity and Born charges with their ground state (20 atoms, 36 k-points, further k-points of its own for the field's response): 48 s on 16 vCPUs (AMD EPYC).", "pydefect, finite-size charge corrections, 13 runs: 2 to 3 s each on 4 vCPUs (AMD EPYC), summing to 30 s.", "Its runs, timed or not, include those on the perfect crystal, and any on an element, but not those behind its hull of competing phases."]}}